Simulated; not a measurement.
{"formula": "Ge3O4", "space_group": "P4_2/mbc", "property": "point defect", "of": {"defect": "O vacancy", "site": ["O", "8g", 0.3317, 0.8317, 0.25]}, "method": {"name": "HSE06 supercell at one k-point, with the atoms held where r²SCAN left them after a search in PBEsol, and corrected for its size", "program": "VASP 6.6.1, with our DFT code for the band gap and the permittivities, and pydefect 0.10.1 for the correction", "known_error": "Seven anion vacancies' levels were 0.5 eV from measured ones on average."}, "notes": ["Only the nearest neighbours are listed, so longer bonds may be left out.", "The remaining notes are on the crystal's structure and ground state.", "The gap in r²SCAN is typically 20 to 30% too narrow, by our tests."], "caution": "Some of these results are doubtful; see the notes after them.", "structure": {"cell": {"a": 8.042, "c": 5.641}, "sites": [["Ge", "4d", 0, 0.5, 0.25], ["Ge", "8h", 0.148, 0.1674, 0], ["O", "8g", 0.3317, 0.8317, 0.25], ["O", "8h", 0.1023, 0.6203, 0]], "relaxed_in": "r²SCAN", "starting_structure": "a guess, made by putting other elements into another crystal's structure, and relaxing or resizing it with learned potentials"}, "values": {"host_band_gap_eV": 3.18, "stable_charges": [2, 1, 0, -1, -2], "further_charges_may_be_stable": true, "transition_levels": [{"charges": "+2/+1", "above_valence_band_eV": 0.69, "below_conduction_band_eV": 2.49}, {"charges": "+1/0", "above_valence_band_eV": 1.23, "below_conduction_band_eV": 1.94}, {"charges": "0/-1", "above_valence_band_eV": 2.23, "below_conduction_band_eV": 0.95}, {"charges": "-1/-2", "above_valence_band_eV": 2.27, "below_conduction_band_eV": 0.9}]}, "ground_state": {"method": "r²SCAN", "program": "our DFT code", "energy_above_hull_meV_per_atom": 100, "magnetic_order": "none"}, "notes_on_the_results": {"notes": ["Charges from +2 to −2 were calculated, in a supercell of 56 atoms whose images lie 9.8 Å apart. There, at one mean-value k-point, away from Γ, VASP relaxed 17 defect structures with PBEsol, and then, with r²SCAN, the best at each charge that the defect held. A relaxation stops, often at its first step in the second functional, once it is predicted to gain under 4 meV more in the first or 8 meV in the second, and that gain is counted. One that runs out of steps may have up to 50 meV left. The size correction (after Kumagai and Oba) uses a static permittivity of 12.1 to 15.7 by axis. Of two sites it is on the one that is lowest at a charge of 0, by 0.10 eV in PBEsol. Its other charges were started only there, and on another site its levels may differ.", "VASP then ran HSE06 on five of the defect's structures and on the perfect cell, with the atoms held. Those are the states that were stable in r²SCAN or might become so, and the hybrid hasn't tested any other charge. The valence-band top is the perfect cell's highest level, moved by r²SCAN's step from its k-point to the true top, and the gap of 3.2 eV is HSE06's by our DFT code.", "As the Fermi level rises through the gap, the defect's charge seems to go from +2 to +1, then 0, then −1, then −2. (+2/+1) lies 0.69 eV above the valence-band top and 2.49 eV below the conduction-band bottom. (+1/0) lies 1.23 eV above the valence-band top and 1.94 eV below the conduction-band bottom. (0/−1) lies 2.23 eV above the valence-band top and 0.95 eV below the conduction-band bottom. (−1/−2) lies 2.27 eV above the valence-band top and 0.90 eV below the conduction-band bottom.", "Counting from the valence-band top, the study from r²SCAN's energies, in the same gap, has (+2/+1) at 0.61 eV; (+1/0) at 1.11 eV; (0/−1) at 2.15 eV; (−1/−2) at 2.27 eV.", "At a charge of 0, its 3 nearest Ge (at first 1.91 to 1.94 Å away) move about 0.15 Å inwards. At a charge of −1, with one unpaired electron and 62% of the atoms' spin on three Ge, its 3 nearest Ge (at first 1.91 to 1.94 Å away) move by up to 0.5 Å inwards. At a charge of +1, with one unpaired electron and 67% of the atoms' spin on two Ge, its 3 nearest Ge (at first 1.91 to 1.94 Å away) move by up to 0.3 Å outwards and 0.2 Å inwards. At a charge of −2, one Ge atom nearby moves 1.0 Å towards the site, and then has 2 O at 2.15 to 2.35 Å and 1 Ge at 2.53 Å. At a charge of +2, its 3 nearest Ge (at first 1.91 to 1.94 Å away) move by up to 0.4 Å outwards and 0.2 Å inwards.", "The study in r²SCAN has these doubts, which the hybrid hasn't tested. A separate search, for the crystal's doping limits, found this defect lower, with a formation energy at the valence-band top of 5.96 eV at a charge of −2 and 11.18 eV at −4, though perhaps on another site. So a stable charge or a level may be missing or wrong here.", "The charge −1 is stable by only 0.02 eV, which is within this method's error, so it may not be stable at all. HSE06 often makes so wide a gap too narrow, by a few tenths of an eV or, in the widest, by over 2 eV, so levels may lie further from one edge or both than is given, and one just inside the true gap may be missed.", "The remaining notes are on the crystal's structure and ground state.", "The crystal's relaxation began in space group Pbam with 28 atoms in the primitive cell, and ended within 0.03 Å of the higher symmetry of space group P4_2/mbc.", "Learned potentials relaxed some other structures of this formula and put them higher, and DFT didn't calculate them, so one may still be lower."]}, "run_times": {"this_property": ["Our DFT code, r²SCAN single point (28 atoms, 24 k-points): 12 s on 4 vCPUs (Intel Xeon).", "Our DFT code, HSE06 single point with band energies (28 atoms, 36 k-points, bands at 1 k-point): 1.7 min on 16 vCPUs (Intel Xeon).", "Our DFT code, r²SCAN single point with band energies (28 atoms, 54 k-points, bands at 4 k-points): 13 s on 4 vCPUs (Intel Xeon).", "Our DFT code, r²SCAN DFPT Γ-point phonons, permittivity and Born charges with their ground state (28 atoms, 48 k-points, further k-points of its own for the field's response): 97 s on 16 vCPUs (AMD EPYC).", "pydefect, finite-size charge corrections, 20 runs: 2 to 3 s each on 4 vCPUs, summing to 42 s.", "Its runs, timed or not, include those on the perfect crystal, and the semilocal search for the defect's structures."]}}